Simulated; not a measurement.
{"formula": "TiV5Sn2", "space_group": "P-4m2", "property": "relaxed structure and formation energy", "method": {"name": "r²SCAN", "program": "dft", "known_error": "On magnetic metals in our tests, it missed measured formation enthalpies by 0.08 eV per atom and volumes by 2% on average. Its competing phases and elements may have used any of our builds. Put on one zero, their energies agreed within 0.13 meV per atom in nine of ten, but about one magnetic run in fifty ended in another state."}, "notes": ["A learned potential took the relaxation's first steps, and DFT finished it. No distortion of lower symmetry was looked for, except any that an order of spins or orbitals brings, so the crystal may be unstable against one.", "The values with spin–orbit coupling rest on a further run, with no atom moved and the spins started along c. All the others leave it out.", "The hull is built from a list of measured and predicted phases of these elements, in the same method. Most of those were relaxed by a learned potential and then loosely by DFT, which in a few left the potential's cell as it was.", "In our tests the cohesive energies of 22 transition metals missed by 0.4 eV per atom on average, and a compound carries its elements' errors in proportion.", "The states at the Fermi level are averaged over about 0.1 eV.", "A label such as V1 counts that element's sites, in the structure's order.", "The formation energy is relative to ω-Ti (lower in r²SCAN than its usual form), bcc V and grey Sn.", "Our list of phases has no other structure of this formula, so none was compared.", "r²SCAN puts grey tin, the reference for Sn, about 0.1 eV per atom too far below white tin, the metal (against the real difference in Mehl et al., arXiv:2010.07168). So a metal's formation energy can be about 0.1 eV too high for each Sn atom, as our fit to measured intermetallics also finds, with a wide scatter. That changes its energy above the hull only where elemental Sn is a competing phase.", "r²SCAN can give a metal moments that are too large, or that the real one lacks, and can choose the wrong order.", "r²SCAN's large moments on V made several metals' volumes over 5% too large in our tests."], "caution": "Some of these results are doubtful; see the notes after them.", "structure": {"cell": {"a": 5.061, "c": 5.077}, "sites": [["Ti", "1a", 0, 0, 0], ["V", "1d", 0, 0, 0.5], ["V", "4k", 0.2472, 0.5, 0.2482], ["Sn", "2g", 0, 0.5, 0.7454]], "relaxed_in": "r²SCAN", "before_relaxation": {"source": "a calculated one from the Open Quantum Materials Database", "space_group": "P-4m2", "cell": {"a": 5.062, "c": 4.842}, "sites": [["Ti", "1a", 0, 0, 0], ["V", "1d", 0, 0, 0.5], ["V", "4k", 0.2707, 0.5, 0.2497], ["Sn", "2g", 0, 0.5, 0.7452]]}}, "values": {"formation_energy_eV_per_atom": -0.167, "energy_above_hull_meV_per_atom": 67, "cohesive_energy_eV_per_atom": 4.49, "band_gap_eV": 0.0, "states_at_fermi_level_per_eV_per_atom": 0.53, "unenhanced_sommerfeld_coefficient_mJ_per_K2_per_mol_of_atoms": 1.26, "density_g_per_cm3": 6.9, "volume_Å3_per_atom": 16.25, "magnetic_order": "ferrimagnetic", "kind_of_order_is_decided_in_this_method": false, "net_moment_μB_per_formula_unit": 0.85, "formation_energy_with_spin_orbit_eV_per_atom": -0.167, "band_gap_with_spin_orbit_eV": 0.0, "states_at_fermi_level_with_spin_orbit_per_eV_per_atom": 0.54, "dimensions_of_bonding": 3, "is_polar": false, "nearest_neighbours_Å": {"V–V": 2.5, "Ti–V": 2.54, "V–Sn": 2.82}, "neighbours": {"Ti": "10 V (2 at 2.54 and 8 at 3.09 Å) and 4 Sn at 2.84 Å", "V1": "2 Ti at 2.54 Å (180° apart), 4 Sn at 2.82 Å and 8 V at 3.10 Å", "V2": "8 V (2 at 2.50 to 2.56 and 6 at 3.10 to 3.13 Å), 4 Sn (1 at 2.82 and 3 at 2.84 Å) and 2 Ti at 3.09 Å", "Sn": "10 V (4 at 2.82 and 6 at 2.84 Å) and 2 Ti at 2.84 Å [icosahedron]"}, "lowest_mixture_of_other_formulas": [{"formula": "V3Sn", "space_group": "Pm-3n", "share_of_atoms": 0.5, "formation_energy_eV_per_atom": -0.147, "structure_is_from": "the Materials Project"}, {"formula": "TiV2Sn", "space_group": "Fm-3m", "share_of_atoms": 0.5, "formation_energy_eV_per_atom": -0.32, "structure_is_from": "our own calculations"}], "energy_above_that_mixture_meV_per_atom": 67}, "notes_on_the_results": {"notes": ["The magnetic order is undecided, since most of the net moment is that of V spins, alone or in chains or layers, on which the other spins' couplings largely cancel, and no order was obtained that differs only in that these alternate.", "In its magnetic order, a distortion strains the crystal by up to 0.9% and shifts atoms by up to 0.06 Å, which is averaged out in the structure that is given."]}, "run_times": {"relaxation_and_ground_state": ["The learned potential PET-OMat, first guess at the structure, which DFT may not use (8 atoms): 9 s on 4 vCPUs (Intel Xeon).", "r²SCAN single point, 15 runs (8 atoms): from 12 s (360 k-points, light settings) to 53 s (686 k-points, spin-polarised) on 4 vCPUs (AMD EPYC), summing to 6.8 min.", "r²SCAN single point, 16 runs (spin-polarised): from 12 s (16 atoms, 180 k-points, light settings) to 31 s (16 atoms, 200 k-points, light settings) on 16 vCPUs (AMD EPYC), summing to 5.4 min.", "r²SCAN relaxation, 4 runs (spin-polarised): from 16 s (8 atoms, 288 k-points, 6 steps) to 33 s (8 atoms, 288 k-points, 9 steps) on 16 vCPUs (AMD EPYC), summing to 1.9 min.", "r²SCAN single point with band energies (8 atoms, 700 k-points, bands at 447 k-points, spin-polarised): 51 s on 16 vCPUs (AMD EPYC).", "r²SCAN single point with density of states (8 atoms, 128 k-points, 1,024-point k-mesh for the density of states, spin-polarised): 28 s on 16 vCPUs (AMD EPYC).", "r²SCAN+SOC single point with density of states (8 atoms, 128 k-points, 1,024-point k-mesh for the density of states): 74 s on 16 vCPUs (AMD EPYC).", "Together these used 3.1 vCPU-hours."]}}